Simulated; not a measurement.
{"formula": "Zr4GaAlC2", "space_group": "P-6m2", "property": "orbital make-up of the electronic states", "method": {"name": "r²SCAN, with Löwdin's projections of the states", "program": "our DFT code", "known_error": "In our tests on 61 crystals, our DFT code and VASP agreed within 0.05 eV on a centre and 1 point on a share nine times in ten, but another choice of orbitals often changes a share by 10 to 60% of itself, and typically moves a centre by 0.1 eV, or by 0.3 for an early metal's d and 0.7 for a metal's p."}, "notes": ["Our DFT code projects the states on free atoms' orbitals, made orthogonal by Löwdin's method, and our own script averages over energy, so counts and shares are approximate.", "A shell's centre is the mean energy of the middle 80% of its filled states, over all its element's atoms, and its marks are the means around their 10% and 90% points. Its count includes its share of the bonds, so a formally empty shell has one too.", "Energies are from the Fermi level, and states are counted down to −17 eV. A shell may have gaps between its marks, so its centre is a mean and needn't be a level. Weight in a distant band can pull a mark far out, and the centre too.", "Densities of states are of both spins, and are converged to about 5%, except beside narrow peaks and in dips. Those at the Fermi level are averaged over about 0.1 eV, so beside a steep edge they take in its tail.", "The rest of the states lies in shells that aren't named, such as most elements' outer s, or in no orbital, as between the atoms. Most metals' empty p shells aren't projected on, so their neighbours' counts and shares take in part of that weight."], "structure": {"cell": {"a": 3.325, "c": 14.366}, "sites": [["Zr", "2g", 0, 0, 0.335], ["Zr", "2h", "1/3", "2/3", 0.1589], ["Ga", "1a", 0, 0, 0], ["Al", "1d", "1/3", "2/3", 0.5], ["C", "2i", "2/3", "1/3", 0.2464]], "relaxed_in": "r²SCAN", "starting_structure": "a calculated one from the Open Quantum Materials Database"}, "values": {"filled_shells": {"Zr 4d": {"electrons_per_atom": 2.9, "centre_eV": -2.3, "lower_mark_eV": null, "upper_mark_eV": -0.5}, "Ga 4s": {"electrons_per_atom": 1.3, "centre_eV": -5.63, "lower_mark_eV": -7.6, "upper_mark_eV": -2.7}, "Ga 4p": {"electrons_per_atom": 2.2, "centre_eV": -1.76, "lower_mark_eV": null, "upper_mark_eV": -0.5}, "Al 3p": {"electrons_per_atom": 2.2, "centre_eV": -1.85, "lower_mark_eV": -5.3, "upper_mark_eV": -0.5}, "C 2p": {"electrons_per_atom": 3.3, "centre_eV": -3.04, "lower_mark_eV": -4.2, "upper_mark_eV": -2.0}}, "states_at_the_fermi_level_per_eV_per_atom": 0.3, "mean_states_per_eV_per_atom_in_ranges_from_the_fermi_level": {"−1.5 to 0 eV": 0.71, "−0.3 to 0 eV": 0.37, "0 to 0.3 eV": 0.28, "0 to 1.5 eV": 0.32}, "shares_at_the_fermi_level_percent": {"Zr 4d": 78, "Ga 4p": 7, "Al 3p": 6, "C 2p": 3, "Ga 4s": 1, "the rest": 5}, "states_at_the_fermi_level_per_eV_per_atom_of_its_element": {"Zr 4d": 0.46, "Ga 4s": 0.025, "Ga 4p": 0.16, "Al 3p": 0.15, "C 2p": 0.036}}, "ground_state": {"method": "r²SCAN", "program": "our DFT code", "energy_above_hull_meV_per_atom": 52, "magnetic_order": "none"}, "notes_on_the_results": {"notes": ["Part of Zr 4d lies far down, among the s bands, which pull its lower mark down to −6.9 eV, so that isn't given as a value.", "Part of Ga 4p lies far down, among the s bands, which pull its lower mark down to −5.8 eV, so that isn't given as a value.", "Within 1.5 eV of the Fermi level the density of states, per eV and atom and averaged over about 0.1 eV, is highest (1.08) at −1.05 eV. It stays above half of that from −1.48 to −0.43 eV. Within 1.5 eV of the Fermi level it is lowest (0.27) at +0.25 eV."]}, "run_times": {"this_property": ["Our DFT code, r²SCAN single point with density of states (8 atoms, 432 k-points, 2,645-point k-mesh for the density of states): 40 s on 4 vCPUs (AMD EPYC)."]}}